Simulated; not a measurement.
{"formula": "Cu2GaAl", "space_group": "Pmmn", "property": "plasma frequency and Fermi velocity", "method": {"name": "r²SCAN", "program": "The DFT code and BoltzTraP2 26.3.1", "known_error": "In our tests on 28 metals, its plasma frequencies missed the measured ones by 13% in the median and were mostly too high, most of all in the magnets Fe and FeSn, at 1.7 and 2.6 times the measured."}, "notes": ["BoltzTraP2 interpolated the bands from 5820 irreducible k-points. The sums over the Fermi surface are at 300 K, without spin–orbit coupling. The plasma frequency is Drude's, unscreened. All electrons are taken to have one mean free path λ, which isn't calculated. Correlations that make electrons heavier are left out."], "values": {"plasma_frequency_eV": 5.75, "rms_fermi_velocity_1e5_m_per_s": 10.1, "resistivity_times_mean_free_path_1e-16_ohm_m2": 16.1, "lowest_plasma_frequency_eV": 5.11, "highest_plasma_frequency_eV": 6.73, "resistivity_times_mean_free_path_along_best_axis_1e-16_ohm_m2": 11.9, "resistivity_times_mean_free_path_along_worst_axis_1e-16_ohm_m2": 19.9}, "structure": {"origin_choice": 2, "cell": {"a": 4.378, "b": 5.309, "c": 4.506}, "sites": [["Cu", "4e", 0.25, 0.501, 0.1725], ["Ga", "2a", 0.25, 0.25, 0.6861], ["Al", "2b", 0.25, 0.75, 0.6802]], "relaxed_in": "r²SCAN", "starting_structure": "a calculated one from the Open Quantum Materials Database"}, "ground_state": {"method": "r²SCAN", "program": "dft", "energy_above_hull_meV_per_atom": 70, "magnetic_order": "none"}, "notes_on_the_results": {"notes": ["The plasma frequency is 6.73 eV along a, 5.28 along c and 5.11 along b, with a root mean square of 5.75. On their own k-mesh, these sums have 0.16 states per eV and atom at the Fermi level.", "The resistivity times λ is 11.9 × 10⁻¹⁶ Ω m² along a, 19.4 along c and 19.9 along b, with a harmonic mean of 16.1."]}, "run_times": {"this_property": ["r²SCAN single point with band energies (8 atoms, 420 k-points, bands at 135 k-points): 19 s on 4 vCPUs (AMD EPYC).", "r²SCAN single point with band energies, 13 runs (8 atoms, 420 k-points): from 9 s (bands at 324 k-points) to 18 s (bands at 1,164 k-points) on 16 vCPUs (AMD EPYC), summing to 2.8 min.", "BoltzTraP2, band interpolation and Boltzmann transport, 4 runs (8 atoms, 7 bands): from 15 s (135 irreducible k-points) to 34 s (2,178 irreducible k-points) on 4 vCPUs (Intel Xeon), summing to 83 s.", "BoltzTraP2, band interpolation and Boltzmann transport (8 atoms, 7 bands, 5,820 irreducible k-points): 99 s on 32 vCPUs (Intel Xeon).", "Together these used 1.7 vCPU-hours."]}}